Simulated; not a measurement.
{"formula": "Dy2O2S", "space_group": "P-3m1", "property": "infrared spectrum", "method": {"name": "r²SCAN, from the harmonic vibrations at Γ and the Born charges", "program": "our DFT code", "known_error": "In our tests of r²SCAN on 200 measured infrared and Raman lines of 41 crystals, half of the frequencies were within 1.6% and nine in ten within 7%, soft ones worst, but no intensity was compared with a measurement; none of those tests used our PAW files with 4f in the core."}, "notes": ["By symmetry, the optical modes are 2A1g + 2Eg, seen in Raman spectra alone; and 2A2u + 2Eu, seen in infrared spectra alone.", "Only a few kinds of bond are examined in naming a mode's motion, so it may also stretch others.", "The lines are at their harmonic, transverse frequencies. Stability away from Γ wasn't calculated. Intensities are areas, averaged over directions and for a mole of the formula as it's written. A relative one has the largest as 100, and is null where symmetry forbids the line. Brackets give the direction of the field that is absorbed. Only the main shares of the kinetic energy are given.", "The remaining notes are on the crystal's structure and ground state.", "Dy is calculated as trivalent, with its 4f electrons held in the core, so their moment and levels are left out. Its PAW file is pslibrary's, regenerated with an added f projector that was set by agreement with VASP.", "The gap in r²SCAN is usually too narrow, but the 4f levels that are left out, above all Pr's and Tb's, can really lie inside a wide gap, and make the real one narrower still."], "caution": "The crystal's structure or ground state is in some doubt; see the notes after the results.", "structure": {"cell": {"a": 3.786, "c": 6.583}, "sites": [["Dy", "2d", "1/3", "2/3", 0.283], ["O", "2d", "1/3", "2/3", 0.6289], ["S", "1a", 0, 0, 0]], "relaxed_in": "r²SCAN", "starting_structure": "a calculated one from the Materials Project"}, "values": {"infrared_active_lines": 4, "strongest_line_cm-1": 379, "its_intensity_km_per_mol": 1739, "total_intensity_km_per_mol": 3567, "highest_polar_longitudinal_frequency_cm-1": 560, "lines": [{"frequency_cm-1": 107, "symmetry": "Eg", "relative_intensity": null, "raman_active": true, "kinetic_energy": "Dy 98%"}, {"frequency_cm-1": 195, "symmetry": "A1g", "relative_intensity": null, "raman_active": true, "kinetic_energy": "Dy 99%"}, {"frequency_cm-1": 205, "symmetry": "Eu (⊥ c)", "relative_intensity": 33, "raman_active": false, "kinetic_energy": "S 90%"}, {"frequency_cm-1": 249, "symmetry": "A2u (∥ c)", "relative_intensity": 40, "raman_active": false, "kinetic_energy": "S 74%"}, {"frequency_cm-1": 379, "symmetry": "Eu (⊥ c)", "relative_intensity": 100, "raman_active": false, "kinetic_energy": "O 91%", "motion": "stretches Dy–O"}, {"frequency_cm-1": 448, "symmetry": "Eg", "relative_intensity": null, "raman_active": true, "kinetic_energy": "O 98%", "motion": "stretches Dy–O"}, {"frequency_cm-1": 449, "symmetry": "A2u (∥ c)", "relative_intensity": 32, "raman_active": false, "kinetic_energy": "O 80%, S 17%", "motion": "stretches Dy–O"}, {"frequency_cm-1": 475, "symmetry": "A1g", "relative_intensity": null, "raman_active": true, "kinetic_energy": "O 99%", "motion": "stretches Dy–O"}]}, "ground_state": {"method": "r²SCAN", "program": "our DFT code", "energy_above_hull_meV_per_atom": 0, "magnetic_order_without_4f_moments": "none"}, "notes_on_the_results": {"notes": ["The Born charges, as means over directions and each element's atoms, are 3.78 for Dy, −2.67 for O and −2.23 for S.", "The remaining notes are on the crystal's structure and ground state.", "Learned potentials relaxed some other structures of this formula and put them higher, and DFT didn't calculate them, so one may still be lower."]}, "run_times": {"this_property": ["Our DFT code, r²SCAN DFPT Γ-point phonons, permittivity and Born charges with their ground state (5 atoms, 144 k-points, 144-point k-mesh for the field's response in a reduced basis, 400-point k-mesh for the sum of the electric susceptibility): 2.0 min on 4 vCPUs (Intel Xeon)."]}}